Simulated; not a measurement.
{"formula": "HfV4In", "space_group": "F-43m", "property": "plasma frequency and Fermi velocity", "method": {"name": "r²SCAN", "program": "The DFT code and BoltzTraP2 26.3.1", "known_error": "In our tests on 28 metals, its plasma frequencies missed the measured ones by 13% in the median and were mostly too high, most of all in the magnets Fe and FeSn, at 1.7 and 2.6 times the measured."}, "notes": ["BoltzTraP2 interpolated the bands from 865 irreducible k-points. The sums over the Fermi surface are at 300 K, without spin–orbit coupling. The plasma frequency is Drude's, unscreened. All electrons are taken to have one mean free path λ, which isn't calculated. Correlations that make electrons heavier are left out.", "These are the figures of the magnetic order that is given, and can change much with that order.", "The remaining notes are on the crystal's structure and ground state.", "r²SCAN can give a metal moments that are too large, or that the real one lacks, and can choose the wrong order."], "caution": "The crystal's structure or ground state is in some doubt; see the notes after the results.", "structure": {"cell": {"a": 7.333}, "sites": [["Hf", "4a", 0, 0, 0], ["V", "16e", 0.6288, 0.6288, 0.6288], ["In", "4c", 0.25, 0.25, 0.25]], "relaxed_in": "r²SCAN", "starting_structure": "a calculated one from the Alexandria database"}, "values": {"plasma_frequency_eV": 3.2, "rms_fermi_velocity_1e5_m_per_s": 2.69, "resistivity_times_mean_free_path_1e-16_ohm_m2": 14.7}, "ground_state": {"method": "r²SCAN", "program": "dft", "energy_above_hull_meV_per_atom": 87, "magnetic_order": "antiferromagnetic"}, "notes_on_the_results": {"notes": ["On their own k-mesh, these sums have 0.89 states per eV and atom at the Fermi level.", "The remaining notes are on the crystal's structure and ground state.", "In its magnetic order, a distortion strains the crystal by up to 0.3%, which is averaged out in the structure that is given."]}, "run_times": {"this_property": ["r²SCAN single point with band energies, 5 runs (6 atoms, 10×10×10 k-mesh, spin-polarised): from 31 s (bands at 320 k-points) to 94 s (bands at 865 k-points) on 16 vCPUs (Intel Xeon), summing to 4.1 min.", "BoltzTraP2, band interpolation and Boltzmann transport, 3 runs (6 atoms, 12 bands): from 14 s (125 irreducible k-points) to 16 s (320 irreducible k-points) on 4 vCPUs (Intel Xeon), summing to 44 s.", "Together these used 69 vCPU-minutes."]}}